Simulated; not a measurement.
{"formula": "BaCuSF", "space_group": "P4/nmm", "property": "point defect", "of": {"defect": "Cu on Ba's site"}, "method": {"name": "r²SCAN supercell at one k-point, searched from several starting structures in PBEsol, corrected for its size, and set against HSE06's band edges", "program": "VASP 6.6.1, with our DFT code for the band edges and the permittivity, and pydefect 0.10.1 for the correction", "known_error": "This sort of defect wasn't checked systematically, but donors' levels deeper than 0.1 eV were 0.4 eV from measured ones on average, and anion vacancies' 0.6 eV; formation energies were 0.5 eV off for Schottky and Frenkel pairs, nearly all in halides, and a like calculation of neutral oxygen vacancies was 0.8 eV off."}, "notes": ["Charges from +1 to −3 were calculated, in a supercell of 64 atoms whose images lie 11.6 Å apart. There, at one mean-value k-point, away from Γ, VASP relaxed 17 defect structures with PBEsol, and then, with r²SCAN, the best at each charge that the defect held. A relaxation stops, often at its first step in the second functional, once it is predicted to gain under 4 meV more in the first or 8 meV in the second, and that gain is counted. One that runs out of steps may have up to 50 meV left. The size correction (after Kumagai and Oba) uses a static permittivity of 12.2 to 14.0 by axis.", "The remaining notes are on the crystal's structure and ground state.", "r²SCAN puts Cu's and Ag's filled d levels too high, so such a compound's gap is typically 0.6 to 1.1 eV too narrow, and can close."], "caution": "Some of these results are doubtful; see the notes after them.", "values": {"stable_charges": null, "transition_levels": null, "formation_energy_with_fermi_level_at_valence_band_top_eV": null, "formation_energy_with_fermi_level_in_mid_gap_eV": null}, "structure": {"origin_choice": 2, "cell": {"a": 4.092, "c": 9.071}, "sites": [["Ba", "2c", 0.25, 0.25, 0.3209], ["Cu", "2a", 0.75, 0.25, 0], ["S", "2c", 0.25, 0.25, 0.8568], ["F", "2b", 0.75, 0.25, 0.5]], "relaxed_in": "r²SCAN", "starting_structure": "a calculated one from the Materials Project"}, "ground_state": {"method": "r²SCAN", "program": "our DFT code", "energy_above_hull_meV_per_atom": 0, "magnetic_order": "none"}, "notes_on_the_results": {"notes": ["The band edges are HSE06's, by our DFT code, 2.8 eV apart. Aligned by the mean electrostatic potential, HSE06's valence-band top lies 0.70 eV below r²SCAN's, and its conduction-band bottom 0.18 eV above r²SCAN's, whose gap is 1.87 eV with the supercell's settings. Unless it is said below, a deep level stays put while those edges move, so its depth changes by that edge's shift.", "The defect's levels aren't settled, since at a charge of +1 a run didn't finish or didn't settle.", "The study goes on without counting those runs of the defect, so none of the numbers below is settled. That leaves no calculated state at a charge of +1, though one there may be stable. It may lie far lower, so any formation energy below may be far too high, and any charge beyond those that were calculated is a guess. As the Fermi level rises through the gap, the defect's charge goes from 0 to −1, then −3. (0/−1) isn't settled: at a charge of 0, its hole might trap itself in so polar a crystal, and no distortion that would trap it was calculated. (−1/−3) isn't settled: at a charge of −2, the search for a trapped hole found only one that has at most a quarter of its orbital on any one atom, and whose depth this method can't give. Such a carrier can still be a small polaron that one atom shares with its neighbours. By r²SCAN or r²SCAN+rVV10, with the self-interaction taken out, most that we examined had over two thirds of their orbital on seven atoms. Whatever that state's energy, the charges −1 and −3 cross 1.78 eV above the valence-band top and 0.99 eV below the conduction-band bottom. The charge of −1 may not be stable at all, since the state at a charge of −2 may lie lower. It isn't known whether the defect can turn positive.", "At a charge of −1, it has 4 S at 2.21 to 3.28 Å and 4 Cu at 2.37 to 2.58 Å, where Ba had 4 F at 2.61 Å and 4 S at 3.31 Å (of which 1 S is now 3.86 Å away and 4 F are now 4.47 to 5.04 Å away), and lies 2.6 Å off the site, and 2 Cu atoms have moved 0.7 to 0.8 Å off their sites. At a charge of −3, it has 3 F at 2.02 to 2.72 Å, 2 Cu at 2.28 to 2.39 Å and 2 S at 3.33 to 3.49 Å, where Ba had 4 F at 2.61 Å and 4 S at 3.31 Å (of which 2 S are now 3.98 to 4.23 Å away and 1 F is now 3.13 Å away), and lies 0.6 Å off the site, and one Cu atom has moved 2.3 Å towards the defect's site.", "Formation energy, not settled: 1.19 eV with the Fermi level in mid-gap (2.45 eV or less at the valence-band top and −2.16 eV at the conduction-band bottom), under the conditions of growth that favour the defect most, with chemical potentials, counted from the elements at 0 K, of 0.00 eV for Cu and −4.37 eV for Ba, in equilibrium with elemental Cu, solid BaF₂ from the Materials Project and solid BaCu₃S₃ from Alexandria. Under the conditions that favour it least, it costs 0.37 eV more. Where the energy is below zero, the defect would form until it had moved the Fermi level.", "At a charge of +1 at least one starting structure didn't settle, or rearranged the whole cell, and is left out. Where Cu has a partly filled d or f shell, its levels are less sure, since r²SCAN misplaces such a shell.", "These further numbers aren't settled. A state at a charge of −2 isn't counted, since a carrier might trap itself more deeply. If it is counted, then by r²SCAN's own states, at −1, −2 and −3, the metastable (−2/−3) lies 1.17 eV below the conduction-band bottom. At a charge of −2 the search for a trapped hole found one that is bound by 1.37 eV, but only 21% of it lies on its leading atom. The distortion that traps the hole costs 0.61 eV, so that its light would peak at 0.78 eV. With a calculated band mass of 1.5 free-electron masses, a hydrogen-like model would bind the hole at a charge of 0 by roughly 0.12 eV.", "At a charge of −1 it has moved so far that it is really an interstitial beside a vacancy. Only the nearest neighbours are listed, so longer bonds may be left out."]}, "run_times": {"this_property": ["Our DFT code, r²SCAN single point (8 atoms, 64 k-points): 16 s on 4 vCPUs (AMD EPYC 7R43).", "Our DFT code, HSE06 single point (8 atoms, 64 k-points): 10 s on 16 vCPUs (AMD EPYC).", "Our DFT code, r²SCAN single point with band energies (8 atoms, 128 k-points, bands at 4 k-points): 4 s on 4 vCPUs (AMD EPYC 9R45).", "Our DFT code, r²SCAN DFPT Γ-point phonons, permittivity and Born charges with their ground state (8 atoms, 100 k-points, further k-points of its own for the field's response): 63 s on 4 vCPUs (Intel Xeon 6975P-C).", "pydefect, finite-size charge corrections, 24 runs: 2 to 5 s each on 4 vCPUs (AMD EPYC), summing to 66 s.", "Its runs, timed or not, include those on the perfect crystal, and any on an element, but not those behind its hull of competing phases."]}}